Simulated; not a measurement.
{"formula": "Ba13Sn8Si6P22", "space_group": "I-42m", "property": "relaxed structure and formation energy", "method": {"name": "r²SCAN+rVV10", "program": "dft"}, "notes": ["A learned potential took the relaxation's first steps, and DFT finished it. No distortion of lower symmetry was looked for, except any that an order of spins or orbitals brings, so the crystal may be unstable against one.", "The values with spin–orbit coupling rest on a further run, with no atom moved. All the others leave it out.", "The hull is built from a list of measured and predicted phases of these elements, in the same method. Most of those were relaxed by a learned potential and then loosely by DFT, which in a few left the potential's cell as it was.", "A label such as Ba1 counts that element's sites, in the structure's order.", "Our list of phases has no other structure of this formula, so none was compared."], "caution": "Some of these results are doubtful; see the notes after them.", "structure": {"cell": {"a": 14.086, "c": 13.406}, "sites": [["Ba", "2a", 0, 0, 0], ["Ba", "8i", 0.1696, 0.1696, 0.3263], ["Ba", "16j", 0.1252, 0.3648, 0.5811], ["Sn", "16j", 0.0508, 0.2286, 0.83], ["Si", "4d", 0, 0.5, 0.25], ["Si", "8i", 0.084, 0.084, 0.597], ["P", "4e", 0, 0, 0.2928], ["P", "8g", 0.1837, 0, 0.5], ["P", "8i", 0.1712, 0.1712, 0.9657], ["P", "8i", 0.1765, 0.1765, 0.6948], ["P", "16j", 0.0919, 0.4019, 0.3425]], "relaxed_in": "r²SCAN+rVV10", "before_relaxation": {"source": "a guess, made by putting other elements into another crystal's structure, and relaxing or resizing it with learned potentials", "space_group": "I-42m", "cell": {"a": 14.144, "c": 13.468}, "sites": [["Ba", "2a", 0, 0, 0], ["Ba", "8i", 0.1688, 0.1688, 0.3268], ["Ba", "16j", 0.1242, 0.364, 0.5806], ["Sn", "16j", 0.0515, 0.2292, 0.8323], ["Si", "4d", 0, 0.5, 0.25], ["Si", "8i", 0.0843, 0.0843, 0.5974], ["P", "4e", 0, 0, 0.2938], ["P", "8g", 0.1833, 0, 0.5], ["P", "8i", 0.1721, 0.1721, 0.9656], ["P", "8i", 0.1764, 0.1764, 0.6968], ["P", "16j", 0.0917, 0.4037, 0.3436]]}}, "values": {"formation_energy_eV_per_atom": -0.874, "energy_above_hull_meV_per_atom": 0, "cohesive_energy_eV_per_atom": 4.21, "band_gap_eV": 1.07, "gap_is_direct": false, "least_direct_gap_eV": 1.16, "density_g_per_cm3": 4.48, "volume_Å3_per_atom": 27.14, "magnetic_order": "none", "formation_energy_with_spin_orbit_eV_per_atom": -0.873, "band_gap_with_spin_orbit_eV": 1.06, "least_direct_gap_with_spin_orbit_eV": 1.15, "dimensions_of_bonding": 3, "is_polar": false, "nearest_neighbours_Å": {"Si–P": 2.23, "Sn–P": 2.62, "Ba–P": 3.14}, "neighbours": {"Ba1": "6 P (4 at 3.44 and 2 at 3.93 Å) [BaP₆ octahedron, uneven bonds, angles 82 to 98°]", "Ba2": "7 P at 3.34 to 3.68 Å", "Ba3": "7 P at 3.14 to 3.58 Å, 1 Si at 3.44 Å and 1 Sn at 3.54 Å", "Sn": "3 P (2 at 2.62 and 1 at 2.64 Å) [SnP₃ trigonal pyramid]", "Si1 and Si2": "4 P at 2.23 to 2.26 Å [SiP₄ tetrahedron, angles 103 to 116°]", "P1": "2 Si at 2.23 Å (97° apart) and 3 Ba (2 at 3.41 and 1 at 3.93 Å)", "P2": "2 Si at 2.25 Å (103° apart) and 4 Ba (2 at 3.29 and 2 at 3.34 Å)", "P3": "2 Sn at 2.62 Å (85° apart) and 4 Ba (2 at 3.30, 1 at 3.44 and 1 at 3.68 Å)", "P4": "1 Si at 2.26 Å, 2 Sn at 2.64 Å and 3 Ba (2 at 3.14 and 1 at 3.54 Å)", "P5": "1 Si at 2.26 Å, 1 Sn at 2.62 Å (Si–P–Sn 111°) and 5 Ba at 3.27 to 3.58 Å"}, "shortest_distances_of_other_pairs_Å": {"Si–Si": 3.35, "Sn–Sn": 3.54, "Sn–Si": 3.76}, "lowest_mixture_of_other_formulas": [{"formula": "BaSiP2", "space_group": "C2/c", "share_of_atoms": 0.408, "formation_energy_eV_per_atom": -0.895, "structure_is_from": "Alexandria"}, {"formula": "Ba3Sn2P4", "space_group": "P2_1/c", "share_of_atoms": 0.367, "formation_energy_eV_per_atom": -0.964, "structure_is_from": "the Materials Project"}, {"formula": "Ba2SiP4", "space_group": "I-42d", "share_of_atoms": 0.143, "formation_energy_eV_per_atom": -0.971, "structure_is_from": "our own calculations"}, {"formula": "Sn", "share_of_atoms": 0.082}], "energy_above_that_mixture_meV_per_atom": -16}, "notes_on_the_results": {"notes": ["Through its 6 P, Ba1 shares corners with 16 Ba (Ba–P–Ba 98 to 157°), 8 Sn and 4 Si. Through its 7 P, Ba2 shares faces with 2 Ba and 2 Sn, edges with 4 Ba and 3 Si, and corners with 7 Ba and 3 Si. Through its 7 P, Ba3 shares faces with 2 Ba and 1 Si, edges with 7 Ba, 2 Sn and 1 Si, and corners with 4 Ba, 4 Sn and 2 Si. Through its 3 P, Sn shares a face with 1 Ba, edges with 2 Ba and 1 Sn, and corners with 5 Ba and 2 Si. Through its 4 P, Si1 shares faces with 4 Ba, and corners with 8 Ba and 4 Sn. Through its 4 P, Si2 shares edges with 5 Ba, and corners with 4 Ba, 2 Sn and 3 Si (Si–P–Si 97 to 103°).", "The formation energy is relative to bcc Ba, grey Sn, diamond Si and black P (measured enthalpies usually start from red P or else from white P, which lies higher).", "The relaxed crystal is itself among the listed phases, one built by analogy with a form of Ba₁₃Sn₈Si₆As₂₂.", "No moments survive from a start with parallel spins.", "The band gap is indirect, from the zone-boundary point k = (0.5, 0.5, 0) to the zone-boundary point k = (1, 0, 0). The least direct gap lies at the zone-boundary point k = (1, 0, 0). Here k is in the reciprocal axes of the conventional cell.", "At its size, the gap in r²SCAN+rVV10 is typically 20 to 40% too narrow, by our tests, and can be under half the real one."], "on_the_method": {"known_error": "On compounds with a large volume per atom in our tests, it missed measured formation enthalpies by 0.06 eV per atom and volumes by 1.7% on average. Its competing phases and elements may have used any of our builds. Put on one zero, their energies agreed within 0.13 meV per atom in nine of ten, but about one magnetic run in fifty ended in another state."}}, "run_times": {"relaxation_and_ground_state": ["The learned potential PET-MAD, first guess at the structure, which DFT may not use (49 atoms): 15 s on 4 vCPUs (AMD EPYC).", "r²SCAN+rVV10 single point, 2 runs (49 atoms): 18 s (3×3×3 k-mesh) and 22 s (2×2×2 k-mesh, spin-polarised) on 16 vCPUs (AMD EPYC).", "r²SCAN+rVV10 single point (49 atoms, 4 k-points): 27 s on 4 vCPUs (AMD EPYC).", "r²SCAN+rVV10 relaxation (49 atoms, 2×2×2 k-mesh, 5 steps): 22 s on 16 vCPUs (AMD EPYC).", "r²SCAN+rVV10 single point with band energies, 3 runs (49 atoms, 2×2×2 k-mesh): from 34 s (bands at 15 k-points) to 63 s (bands at 30 k-points) on 16 vCPUs (AMD EPYC), summing to 2.5 min.", "r²SCAN+rVV10+SOC single point with band energies (49 atoms, 4 k-points, bands at 9 k-points): 81 s on 16 vCPUs (AMD EPYC).", "Together these used 81 vCPU-minutes."]}}